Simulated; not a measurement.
{"material": "amorphous SiO₂/largely crystalline HfO₂ with an oxide layer of 75% Ca and 25% In", "family": "dipole layers between amorphous silica and largely crystalline hafnia", "design": {"dopant": "In", "codopant": "Ca", "share": 75}, "added_cations_1e14_per_cm2": {"Ca": 5.44, "In": 1.81}, "method": "Learned potentials made this structure. NEP89 quenched the two films, and PET-MAD relaxed them, and then, with every mass set to 25 u, melted the middle of the stack at 5000 K, held it at 3200 K for 4.5 ps, cooled it to 1400 K in 9 ps and then to 100 K, and relaxed it. r²SCAN at 500 eV (PAW, Γ point, dipole correction) then relaxed it for up to 12 steps, towards 0.12 eV/Å. Atoms tagged 0 stayed where the potentials put them, and those tagged 2 moved as one body. The undoped stacks' and crystalline oxides' values were calculated beforehand in the DFT code, with the same PAW files. A threshold shift is the vacuum step of a blank, which is the same stack with a layer of HfO₂, less this stack's.", "check_against_measurements": "This method missed its check: for six elements, differences between mean shifts were 0.32 V off, where 0.25 was allowed and predicting no change gives 0.44. That supports a large change's direction, and not its size. The other quantities are unchecked. No measured shift was compared for Ca. No measured shift was compared for In.", "limits": "There is no silicon channel, gate metal or fixed charge, and the layer was put at the interface by hand. The potentials have no explicit long-range electrostatics. PET-MAD's energies favour large dipoles more than r²SCAN's do, so it probably exaggerates differences between layers. The slab's free faces can set its gap. The melt's height is fixed by an assumed volume for each oxide, which the added thickness mostly repeats.", "note": "This is one small glass. Its step scatters from glass to glass by 0.6 to 1.2 V, depending on the layer, so only the mean of many is a prediction. A state's shares are as the DFT code divides it among the atoms, and another division would give other shares.", "zero_of_the_shifts": "The blank only adds HfO₂ to HfO₂, which should shift nothing, yet its vacuum step lies 0.26 ± 0.05 V from that of the stack with no layer, for an unknown cause. So the zero of these shifts is unsure by about that much, and those from the blank were mostly more negative than the measured ones.", "threshold_shift_of_all_cells_V": {"mean": -0.703, "standard_error": 0.071, "cells": 127, "mean_from_the_stack_with_no_layer": -0.442}, "r2SCAN": {"vacuum_step_hafnia_less_silica_eV": -1.722, "slab_gap_eV": 3.1, "highest_filled_state_shares": {"O": 0.94, "Si": 0.05, "Hf": 0.0, "In": 0.0, "Ca": 0.01}, "lowest_empty_state_shares": {"O": 0.57, "Si": 0.01, "Hf": 0.13, "In": 0.23, "Ca": 0.06}, "threshold_shift_V": 0.327, "largest_force_left_eV_per_angstrom": 0.11, "dopants": {"Ca": {"effective_coordination_number": 4.58, "oxygen_bond_angstrom": 2.319, "share_of_its_oxygens_on_Si": 0.41, "share_of_its_oxygens_on_Hf": 0.55}, "In": {"effective_coordination_number": 4.39, "oxygen_bond_angstrom": 2.1, "share_of_its_oxygens_on_Si": 0.29, "share_of_its_oxygens_on_Hf": 0.43}}, "Si_O_Si_bridges": 43, "oxygens_on_one_Si": 10, "O_O_bonds": 0}, "structure_from_the_learned_potentials": {"cell_angstrom": [10.5, 10.5, 29.0], "elements": "O O Si O Si O O O O O Si Si O O O O O O O Si O O Si O O O O O Si O O O O Si O Si O Si O O Si O O O Si O O O Si O Si Si Si Si Si O O O O O O O O O Si Si Si Si O Si O Si O O O Hf O O O O O O O Hf Hf O O O O O Hf Hf O O O O O O Hf Hf O O Hf O Hf O O Hf Hf O Hf Hf O O Hf O Hf O O Hf O O O O O O Hf O Hf O O Hf O O O Hf O Hf Hf O O Hf Hf O In O O O Ca In O O Ca Ca O O O Ca O Ca Ca", "tags": "11101100100001111100010011001010101110101001101101000000001100000111111121221212111222211121221111211111122112211222122221212222112211121122211211111111111111111", "positions_angstrom": [[4.506, 4.25, 10.822], [10.354, 4.654, 9.787], [1.238, 0.689, 9.369], [2.556, 7.418, 8.842], [2.101, 2.133, 11.885], [0.664, 1.616, 12.508], [2.048, 0.667, 8.015], [3.734, 3.728, 6.081], [1.332, 9.655, 9.975], [0.396, 8.59, 7.797], [4.088, 7.032, 8.492], [5.14, 9.681, 6.963], [4.251, 5.845, 7.404], [7.068, 0.806, 19.946], [8.331, 9.346, 15.448], [9.148, 0.371, 13.398], [0.29, 7.261, 10.091], [2.189, 5.51, 14.241], [7.866, 5.01, 7.692], [4.957, 4.532, 6.766], [5.914, 10.472, 8.164], [10.268, 1.28, 9.052], [1.022, 4.642, 8.655], [4.654, 8.32, 7.702], [8.106, 0.029, 9.575], [6.508, 8.675, 10.286], [7.579, 8.41, 7.993], [7.849, 2.363, 8.432], [9.537, 1.794, 12.613], [9.134, 9.117, 5.921], [9.102, 3.013, 13.555], [1.551, 3.405, 7.743], [7.014, 4.208, 10.066], [1.189, 8.236, 9.145], [6.208, 6.122, 11.774], [10.114, 5.956, 10.846], [6.695, 9.909, 13.364], [7.139, 3.821, 8.512], [6.373, 3.694, 12.606], [9.204, 5.132, 5.549], [3.016, 4.809, 10.994], [6.347, 9.361, 5.887], [3.873, 10.435, 6.29], [2.371, 4.956, 9.525], [5.699, 7.494, 11.052], [7.524, 7.031, 5.806], [1.402, 7.887, 13.397], [2.046, 1.664, 10.337], [2.306, 0.413, 6.431], [3.283, 1.391, 12.638], [7.704, 5.474, 6.144], [7.001, 9.549, 8.987], [0.225, 5.644, 5.937], [2.143, 3.384, 6.201], [7.676, 8.526, 6.368], [5.615, 3.677, 7.983], [6.231, 4.824, 5.737], [2.024, 1.841, 5.698], [4.816, 6.812, 9.878], [8.851, 1.948, 11.126], [0.423, 7.21, 5.481], [0.58, 5.734, 7.531], [1.295, 9.807, 5.766], [1.266, 4.502, 5.372], [0.193, 8.676, 6.206], [6.021, 4.538, 11.3], [1.749, 6.389, 12.938], [8.747, 1.498, 9.551], [8.656, 6.071, 11.382], [7.863, 10.48, 14.355], [4.966, 8.256, 12.293], [5.488, 8.838, 13.734], [9.192, 6.944, 21.793], [2.334, 10.037, 18.293], [7.443, 9.697, 23.566], [5.695, 8.408, 23.187], [4.247, 8.483, 19.547], [2.197, 4.424, 21.603], [4.068, 5.809, 20.024], [3.947, 2.014, 23.625], [0.075, 8.494, 19.183], [5.528, 9.586, 17.12], [7.718, 4.505, 15.87], [9.199, 3.166, 23.191], [0.444, 0.58, 22.092], [5.701, 4.416, 21.606], [0.448, 2.014, 23.62], [2.943, 6.21, 11.829], [2.509, 1.85, 17.355], [9.472, 1.378, 17.163], [9.193, 8.409, 23.185], [10.324, 6.769, 18.275], [3.94, 9.698, 23.561], [7.444, 7.257, 23.613], [3.971, 0.617, 20.096], [1.981, 6.817, 18.644], [3.684, 3.144, 19.448], [6.942, 8.642, 19.042], [7.444, 5.825, 22.087], [6.873, 8.216, 16.624], [7.326, 5.891, 19.907], [0.361, 5.532, 19.991], [5.704, 7.02, 19.475], [5.327, 1.525, 18.133], [2.155, 8.615, 19.563], [3.942, 7.259, 23.613], [3.944, 4.454, 23.559], [2.419, 4.85, 19.376], [2.255, 1.432, 19.325], [0.44, 9.7, 23.557], [3.943, 5.827, 22.087], [7.479, 5.113, 17.741], [0.52, 0.679, 20.029], [7.449, 2.012, 23.628], [3.945, 0.58, 22.099], [0.446, 4.455, 23.554], [4.208, 3.057, 17.194], [5.698, 9.667, 21.608], [2.195, 6.947, 21.789], [5.699, 3.162, 23.193], [2.197, 1.694, 21.805], [9.55, 4.797, 18.008], [5.694, 6.941, 21.796], [8.492, 7.104, 17.364], [2.192, 9.67, 21.603], [9.197, 4.419, 21.603], [2.198, 3.166, 23.189], [5.698, 1.691, 21.811], [5.533, 10.111, 19.106], [1.48, 10.285, 15.218], [9.195, 1.695, 21.807], [7.446, 0.578, 22.1], [1.069, 3.169, 19.288], [7.822, 3.292, 19.223], [0.492, 6.666, 16.355], [2.194, 8.411, 23.182], [5.958, 6.589, 17.528], [5.941, 2.687, 19.66], [0.444, 5.829, 22.081], [7.449, 4.453, 23.561], [9.189, 9.67, 21.606], [9.72, 3.757, 19.673], [1.403, 4.975, 15.896], [0.445, 7.259, 23.609], [0.799, 1.378, 16.247], [2.775, 4.601, 17.295], [5.74, 4.069, 18.096], [2.21, 3.728, 11.893], [3.645, 0.029, 16.235], [8.668, 2.706, 15.688], [6.11, 7.777, 14.8], [7.243, 1.322, 14.989], [5.338, 1.882, 13.562], [0.073, 8.567, 15.09], [0.359, 3.349, 15.655], [4.267, 9.692, 14.3], [4.363, 2.323, 15.463], [8.065, 5.065, 13.281], [0.449, 5.695, 12.257], [2.404, 9.862, 13.085], [9.117, 10.247, 19.185]]}, "structure_after_r2SCAN": {"cell_angstrom": [10.5, 10.5, 29.0], "elements": "O O Si O Si O O O O O Si Si O O O O O O O Si O O Si O O O O O Si O O O O Si O Si O Si O O Si O O O Si O O O Si O Si Si Si Si Si O O O O O O O O O Si Si Si Si O Si O Si O O O Hf O O O O O O O Hf Hf O O O O O Hf Hf O O O O O O Hf Hf O O Hf O Hf O O Hf Hf O Hf Hf O O Hf O Hf O O Hf O O O O O O Hf O Hf O O Hf O O O Hf O Hf Hf O O Hf Hf O In O O O Ca In O O Ca Ca O O O Ca O Ca Ca", "tags": "11101100100001111100010011001010101110101001101101000000001100000111111121221212111222211121221111211111122112211222122221212222112211121122211211111111111111111", "positions_angstrom": [[4.528, 4.282, 10.818], [10.371, 4.659, 9.803], [1.215, 0.688, 9.347], [2.556, 7.418, 8.842], [2.114, 2.207, 11.824], [0.708, 1.714, 12.508], [2.048, 0.667, 8.015], [3.734, 3.728, 6.081], [1.336, 9.664, 9.974], [0.396, 8.59, 7.797], [4.088, 7.032, 8.492], [5.14, 9.681, 6.963], [4.251, 5.845, 7.404], [7.164, 1.115, 19.774], [8.382, 9.512, 15.34], [9.191, 0.474, 13.308], [0.292, 7.271, 10.082], [2.261, 5.652, 14.157], [7.866, 5.01, 7.692], [4.957, 4.532, 6.766], [5.914, 10.472, 8.164], [10.238, 1.216, 8.971], [1.022, 4.642, 8.655], [4.654, 8.32, 7.702], [8.074, 0.042, 9.615], [6.504, 8.686, 10.282], [7.579, 8.41, 7.993], [7.849, 2.363, 8.432], [9.586, 1.902, 12.548], [9.134, 9.117, 5.921], [9.132, 3.123, 13.474], [1.551, 3.405, 7.743], [7.024, 4.245, 10.053], [1.189, 8.236, 9.145], [6.202, 6.16, 11.783], [10.115, 5.977, 10.835], [6.739, 10.035, 13.25], [7.139, 3.821, 8.512], [6.42, 3.744, 12.584], [9.204, 5.132, 5.549], [3.039, 4.854, 10.953], [6.347, 9.361, 5.887], [3.873, 10.435, 6.29], [2.392, 4.966, 9.486], [5.69, 7.518, 11.047], [7.524, 7.031, 5.806], [1.444, 8.005, 13.249], [1.966, 1.731, 10.287], [2.306, 0.413, 6.431], [3.333, 1.461, 12.505], [7.704, 5.474, 6.144], [7.001, 9.549, 8.987], [0.225, 5.644, 5.937], [2.143, 3.384, 6.201], [7.676, 8.526, 6.368], [5.615, 3.677, 7.983], [6.231, 4.824, 5.737], [2.024, 1.841, 5.698], [4.831, 6.816, 9.869], [8.912, 2.018, 11.062], [0.423, 7.21, 5.481], [0.58, 5.734, 7.531], [1.295, 9.807, 5.766], [1.266, 4.502, 5.372], [0.193, 8.676, 6.206], [6.041, 4.58, 11.286], [1.775, 6.49, 12.846], [8.748, 1.493, 9.524], [8.656, 6.122, 11.357], [7.895, 10.627, 14.247], [4.963, 8.326, 12.267], [5.538, 8.968, 13.662], [9.309, 7.277, 21.63], [2.478, 10.326, 18.163], [7.559, 10.029, 23.403], [5.812, 8.74, 23.023], [4.357, 8.785, 19.435], [2.313, 4.757, 21.44], [4.171, 6.116, 19.864], [4.063, 2.347, 23.462], [0.192, 8.808, 18.992], [5.586, 9.841, 16.975], [7.827, 4.694, 15.75], [9.315, 3.498, 23.028], [0.56, 0.913, 21.929], [5.817, 4.748, 21.443], [0.565, 2.347, 23.457], [2.95, 6.284, 11.73], [2.577, 2.131, 17.192], [9.561, 1.523, 17.035], [9.31, 8.741, 23.022], [10.423, 7.072, 18.109], [4.056, 10.031, 23.398], [7.56, 7.589, 23.45], [4.105, 0.959, 19.935], [2.094, 7.122, 18.47], [3.786, 3.448, 19.268], [7.037, 8.934, 18.857], [7.561, 6.158, 21.923], [6.945, 8.467, 16.532], [7.445, 6.195, 19.757], [0.466, 5.856, 19.832], [5.806, 7.307, 19.335], [5.412, 1.805, 17.95], [2.264, 8.899, 19.415], [4.058, 7.591, 23.449], [4.061, 4.786, 23.395], [2.532, 5.155, 19.203], [2.362, 1.742, 19.166], [0.556, 10.032, 23.394], [4.059, 6.16, 21.923], [7.583, 5.369, 17.597], [0.629, 0.991, 19.869], [7.565, 2.345, 23.464], [4.061, 0.913, 21.935], [0.562, 4.788, 23.391], [4.29, 3.322, 16.997], [5.815, 9.999, 21.445], [2.312, 7.279, 21.625], [5.815, 3.495, 23.03], [2.314, 2.027, 21.641], [9.675, 5.087, 17.853], [5.81, 7.273, 21.633], [8.581, 7.354, 17.227], [2.308, 10.003, 21.44], [9.313, 4.752, 21.44], [2.314, 3.499, 23.026], [5.814, 2.024, 21.648], [5.624, 10.408, 18.939], [1.55, 10.447, 15.088], [9.312, 2.027, 21.644], [7.562, 0.91, 21.936], [1.172, 3.475, 19.152], [7.93, 3.604, 19.052], [0.564, 6.909, 16.188], [2.31, 8.743, 23.019], [6.049, 6.832, 17.409], [6.026, 2.972, 19.474], [0.56, 6.162, 21.918], [7.565, 4.785, 23.398], [9.305, 10.002, 21.443], [9.829, 4.074, 19.526], [1.418, 5.176, 15.787], [0.561, 7.592, 23.445], [0.883, 1.573, 16.078], [2.843, 4.87, 17.137], [5.832, 4.329, 17.912], [2.22, 3.799, 11.86], [3.701, 0.257, 16.109], [8.709, 2.846, 15.59], [6.17, 7.937, 14.736], [7.281, 1.462, 14.89], [5.37, 1.934, 13.432], [0.095, 8.768, 14.883], [0.374, 3.543, 15.566], [4.34, 9.865, 14.208], [4.412, 2.532, 15.295], [8.057, 5.162, 13.272], [0.458, 5.762, 12.246], [2.515, 9.936, 12.957], [9.231, 10.56, 19.002]]}, "run_times": ["melt and quench of 2 cells with the learned potential PET-MAD, 64 runs (161 atoms): 2,178 to 7,550 s each on 4 vCPUs (AMD EPYC, Intel Xeon).", "r²SCAN relaxation, 127 runs (161 atoms): 115 to 838 s each on 16 vCPUs (AMD EPYC, Intel Xeon).", "HSE06 single point, 4 runs (161 atoms): 594 to 730 s each on 16 vCPUs (AMD EPYC)."]}